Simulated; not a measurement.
{"series": "Competing phases: rutile TiO₂ with n times 1 La for Ti and 1 F for O, in the lowest arrangement found, stress-free", "what_changes": "the share", "about": "These values are gathered from the members' own records, and the series may have further members that aren't given here. A pair of members is compared in the methods that have both. The methods disagree on it if two put it in opposite orders, each by more than any stated margin, and it's otherwise too close to tell if one is within that margin. Signs are counted likewise. A percentage is null where the mean size is within the margin. Agreement between methods doesn't show that they're right.", "quantities": [{"quantity": "the anatase phase's energy over the rutile one's, in meV per formula unit", "methods_and_checks": [{"for": ["n = 0"], "about": "DFT in VASP at 0 K, in small ordered cells, from structures that the learned potential PET-MAD proposed. Each functional has its own relaxations, but for HSE06, which is on the r²SCAN+rVV10 structures. Of the checks against measurements that bear on such cells, r²SCAN+rVV10 passed none and missed 1, as the members' records say. Every method here puts undoped anatase, brookite and α-PbO₂-type TiO₂ below rutile, though all three are measured to lie above it."}, {"for": ["n = 1 in 16 formula units, Ti₁₅LaO₃₁F", "n = 1 in 8 formula units, Ti₇LaO₁₅F", "n = 2 in 8 formula units, Ti₆La₂O₁₄F₂"], "about": "DFT in VASP at 0 K, in small ordered cells, from structures that the learned potential PET-MAD proposed. Each functional has its own relaxations, but for HSE06, which is on the r²SCAN+rVV10 structures. Of the checks against measurements that bear on such cells, r²SCAN+rVV10 passed none and missed 1, as the members' records say. A doped cell is one arrangement in one shape of cell, either of which can decide the sign of a change. Every method here puts undoped anatase, brookite and α-PbO₂-type TiO₂ below rutile, though all three are measured to lie above it."}], "members": [{"member": "n = 0", "r²SCAN+rVV10": -4.3, "PBEsol": -62.8, "LDA": -34.6, "HSE06": -91.3}, {"member": "n = 1 in 16 formula units, Ti₁₅LaO₃₁F", "note": "The rutile cell is partly rebuilt, since its framework has 2 bonds that the ideal phase lacks. ", "r²SCAN+rVV10": -22.8, "PBEsol": -79.8, "LDA": -48.6, "HSE06": -121.6}, {"member": "n = 1 in 8 formula units, Ti₇LaO₁₅F", "note": "The rutile cell is partly rebuilt, since its framework has 1 bond that the ideal phase lacks.", "r²SCAN+rVV10": -46.0, "PBEsol": -67.8, "LDA": -77.5, "HSE06": -73.3}, {"member": "n = 2 in 8 formula units, Ti₆La₂O₁₄F₂", "note": "The rutile cell ends in another form in r²SCAN+rVV10 than in PBEsol and the LDA, so their values are for different structures, in which some distances differ by about 0.9 Å or more, even at one volume. The rutile cell is partly rebuilt, since in r²SCAN+rVV10 its framework has 4 bonds that the ideal phase lacks. The rutile cell is partly rebuilt, since in PBEsol and the LDA its framework has 2 bonds that the ideal phase lacks. The anatase cell is partly rebuilt, since its framework has 2 bonds that the ideal phase lacks. HSE06's energy for the rutile cell isn't for the form that r²SCAN+rVV10 kept, but for another of that functional's relaxed forms, which HSE06 puts 22 meV per formula unit lower.", "r²SCAN+rVV10": -168.5, "PBEsol": -157.4, "LDA": -180.7, "HSE06": -170.3}], "agreement": {"margin": 1.5, "all methods": {"on_each_member's_sign": {"agree": 4, "disagree": 0}, "on_each_pair's_order": {"agree": 4, "disagree": 2}}, "PBEsol against r²SCAN+rVV10": {"on_each_member's_sign": {"agree": 4, "disagree": 0}, "on_each_pair's_order": {"agree": 5, "disagree": 1}, "mean_difference": -31.6, "mean_absolute_difference_as_percent_of_the_mean_size": 61.4, "mean_absolute_difference_in_changes_between_members_as_percent_of_their_mean_size": 47.3}, "LDA against r²SCAN+rVV10": {"on_each_member's_sign": {"agree": 4, "disagree": 0}, "on_each_pair's_order": {"agree": 6, "disagree": 0}, "mean_difference": -24.9, "mean_absolute_difference_as_percent_of_the_mean_size": 41.3, "mean_absolute_difference_in_changes_between_members_as_percent_of_their_mean_size": 12.1}, "HSE06 against r²SCAN+rVV10": {"on_each_member's_sign": {"agree": 4, "disagree": 0}, "on_each_pair's_order": {"agree": 4, "disagree": 2}, "mean_difference": -53.7, "mean_absolute_difference_as_percent_of_the_mean_size": 88.9, "mean_absolute_difference_in_changes_between_members_as_percent_of_their_mean_size": 68.0}}}, {"quantity": "the α-PbO₂-type phase's energy over the rutile one's, in meV per formula unit", "methods_and_checks": [{"for": ["n = 0"], "about": "DFT in VASP at 0 K, in small ordered cells, from structures that the learned potential PET-MAD proposed. Each functional has its own relaxations, but for HSE06, which is on the r²SCAN+rVV10 structures. Of the checks against measurements that bear on such cells, r²SCAN+rVV10 passed none and missed 1, as the members' records say. Every method here puts undoped anatase, brookite and α-PbO₂-type TiO₂ below rutile, though all three are measured to lie above it."}, {"for": ["n = 1 in 16 formula units, Ti₁₅LaO₃₁F", "n = 1 in 8 formula units, Ti₇LaO₁₅F", "n = 2 in 8 formula units, Ti₆La₂O₁₄F₂"], "about": "DFT in VASP at 0 K, in small ordered cells, from structures that the learned potential PET-MAD proposed. Each functional has its own relaxations, but for HSE06, which is on the r²SCAN+rVV10 structures. Of the checks against measurements that bear on such cells, r²SCAN+rVV10 passed none and missed 1, as the members' records say. A doped cell is one arrangement in one shape of cell, either of which can decide the sign of a change. Every method here puts undoped anatase, brookite and α-PbO₂-type TiO₂ below rutile, though all three are measured to lie above it."}], "members": [{"member": "n = 0", "r²SCAN+rVV10": -26.6, "PBEsol": -22.4, "LDA": -28.5, "HSE06": -6.2}, {"member": "n = 1 in 16 formula units, Ti₁₅LaO₃₁F", "note": "The rutile cell is partly rebuilt, since its framework has 2 bonds that the ideal phase lacks. The α-PbO₂-type cell is partly rebuilt, since its framework has 2 bonds that the ideal phase lacks.", "r²SCAN+rVV10": -53.6, "PBEsol": -44.2, "LDA": -53.7, "HSE06": -34.7}, {"member": "n = 1 in 8 formula units, Ti₇LaO₁₅F", "note": "The rutile cell is partly rebuilt, since its framework has 1 bond that the ideal phase lacks. The α-PbO₂-type cell may be better seen as another phase, since in r²SCAN+rVV10 2 of its Ti's octahedra have twisted into trigonal prisms. The α-PbO₂-type cell is partly rebuilt, since its framework has 5 bonds that the ideal phase lacks.", "r²SCAN+rVV10": -48.6, "PBEsol": -14.4, "LDA": -74.7, "HSE06": 48.2}, {"member": "n = 2 in 8 formula units, Ti₆La₂O₁₄F₂", "note": "The rutile cell ends in another form in r²SCAN+rVV10 than in PBEsol and the LDA, so their values are for different structures, in which some distances differ by about 0.9 Å or more, even at one volume. The rutile cell is partly rebuilt, since in r²SCAN+rVV10 its framework has 4 bonds that the ideal phase lacks. The rutile cell is partly rebuilt, since in PBEsol and the LDA its framework has 2 bonds that the ideal phase lacks. The α-PbO₂-type cell is partly rebuilt, since its framework has 4 bonds that the ideal phase lacks. HSE06's energy for the rutile cell isn't for the form that r²SCAN+rVV10 kept, but for another of that functional's relaxed forms, which HSE06 puts 22 meV per formula unit lower.", "r²SCAN+rVV10": -227.6, "PBEsol": -170.4, "LDA": -226.3, "HSE06": -146.8}], "agreement": {"margin": 1.5, "all methods": {"on_each_member's_sign": {"agree": 3, "disagree": 1}, "on_each_pair's_order": {"agree": 4, "disagree": 2}}, "PBEsol against r²SCAN+rVV10": {"on_each_member's_sign": {"agree": 4, "disagree": 0}, "on_each_pair's_order": {"agree": 5, "disagree": 1}, "mean_difference": 26.2, "mean_absolute_difference_as_percent_of_the_mean_size": 29.5, "mean_absolute_difference_in_changes_between_members_as_percent_of_their_mean_size": 30.2}, "LDA against r²SCAN+rVV10": {"on_each_member's_sign": {"agree": 4, "disagree": 0}, "on_each_pair's_order": {"agree": 5, "disagree": 1}, "mean_difference": -6.7, "mean_absolute_difference_as_percent_of_the_mean_size": 8.2, "mean_absolute_difference_in_changes_between_members_as_percent_of_their_mean_size": 13.8}, "HSE06 against r²SCAN+rVV10": {"on_each_member's_sign": {"agree": 3, "disagree": 1}, "on_each_pair's_order": {"agree": 5, "disagree": 1}, "mean_difference": 54.2, "mean_absolute_difference_as_percent_of_the_mean_size": 60.9, "mean_absolute_difference_in_changes_between_members_as_percent_of_their_mean_size": 48.4}}}]}